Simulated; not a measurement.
{"formula": "SrCa2Y", "space_group": "P4/mmm", "property": "relaxed structure and formation energy", "method": {"name": "r²SCAN", "program": "dft", "known_error": "On alloys and other crystals with few anions or none in our tests, it missed measured formation enthalpies by 0.05 eV per atom and volumes by 1.5% on average. Its competing phases and elements may have used any of our builds. Put on one zero, their energies agreed within 0.13 meV per atom in nine of ten, but about one magnetic run in fifty ended in another state."}, "notes": ["A learned potential took the relaxation's first steps, and DFT finished it. No distortion of lower symmetry was looked for, except any that an order of spins or orbitals brings, so the crystal may be unstable against one.", "The hull is built from a list of measured and predicted phases of these elements, in the same method. Most of those were relaxed by a learned potential and then loosely by DFT, which in a few left the potential's cell as it was.", "In our tests the cohesive energies of 22 transition metals missed by 0.4 eV per atom on average, and a compound carries its elements' errors in proportion.", "The states at the Fermi level are averaged over about 0.1 eV.", "Our list of phases has no other structure of this formula, so none was compared.", "r²SCAN can give a metal moments that are too large, or that the real one lacks, and can choose the wrong order."], "caution": "Some of these results are doubtful; see the notes after them.", "values": {"formation_energy_eV_per_atom": 0.096, "energy_above_hull_meV_per_atom": 100, "cohesive_energy_eV_per_atom": 2.42, "band_gap_eV": 0.0, "states_at_fermi_level_per_eV_per_atom": 0.98, "unenhanced_sommerfeld_coefficient_mJ_per_K2_per_mol_of_atoms": 2.32, "density_g_per_cm3": 2.47, "volume_Å3_per_atom": 43.08, "magnetic_order": "ferromagnetic", "kind_of_order_is_decided_in_this_method": false, "net_moment_μB_per_formula_unit": 0.66, "dimensions_of_bonding": 3, "is_polar": false, "nearest_neighbours_Å": {"Ca–Y": 3.72, "Sr–Sr": 3.97}, "neighbours": {"Sr": "4 Sr at 3.97 Å and 8 Ca at 4.13 Å [cuboctahedron]", "Ca": "4 Y at 3.72 Å, 4 Ca at 3.97 Å and 4 Sr at 4.13 Å [cuboctahedron]", "Y": "8 Ca at 3.72 Å and 4 Y at 3.97 Å [cuboctahedron]"}, "lowest_mixture_of_other_formulas": [{"formula": "Sr2Ca", "space_group": "P-3m1", "share_of_atoms": 0.375, "formation_energy_eV_per_atom": -0.01, "structure_is_from": "our own calculations"}, {"formula": "Ca", "share_of_atoms": 0.375}, {"formula": "Y", "share_of_atoms": 0.25}], "energy_above_that_mixture_meV_per_atom": 100}, "structure": {"cell": {"a": 3.97, "c": 10.935}, "sites": [["Sr", "1a", 0, 0, 0], ["Ca", "2h", 0.5, 0.5, 0.2772], ["Y", "1b", 0, 0, 0.5]], "relaxed_in": "r²SCAN", "before_relaxation": {"source": "a calculated one from the Alexandria database", "space_group": "P4/mmm", "cell": {"a": 3.915, "c": 10.896}, "sites": [["Sr", "1a", 0, 0, 0], ["Ca", "2h", 0.5, 0.5, 0.2757], ["Y", "1b", 0, 0, 0.5]]}}, "notes_on_the_results": {"notes": ["The formation energy is relative to fcc Sr (ferromagnetic in r²SCAN, unlike the real metal; the moments lower that metal by about 8 meV per Sr atom), fcc Ca and hcp Y (ferromagnetic in r²SCAN, unlike the real metal; the moments lower that metal by about 40 meV per Y atom).", "The magnetic order is undecided, since the lowest states are too close to rank with confidence.", "A distortion to a lower symmetry shifts atoms by up to 0.08 Å, which is averaged out in the structure that is given."]}, "run_times": {"relaxation_and_ground_state": ["The learned potential PET-MAD, first guess at the structure, which DFT may not use (4 atoms): 17 s on 4 vCPUs (AMD EPYC).", "r²SCAN single point, 10 runs: from 6 s (4 atoms, 196 k-points, light settings) to 29 s (8 atoms, 128 k-points, spin-polarised, light settings) on 4 vCPUs (Intel Xeon), summing to 2.9 min.", "r²SCAN single point, 3 runs (spin-polarised): from 32 s (16 atoms, 64 k-points, light settings) to 52 s (8 atoms, 270 k-points) on 16 vCPUs (Intel Xeon), summing to 2.0 min.", "r²SCAN relaxation (4 atoms, 256 k-points, spin-polarised, 6 steps): 2.8 min on 4 vCPUs (Intel Xeon).", "r²SCAN relaxation, 8 runs (spin-polarised): from 42 s (4 atoms, 1,200 k-points, 5 steps) to 4.4 min (16 atoms, 432 k-points, 2 steps) on 16 vCPUs (Intel Xeon), summing to 16 min.", "r²SCAN single point with band energies (8 atoms, 270 k-points, bands at 120 k-points, spin-polarised): 86 s on 16 vCPUs (Intel Xeon).", "Together these used 5.6 vCPU-hours."]}}